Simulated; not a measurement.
{"formula": "Li2Te", "space_group": "Fm-3m", "property": "relaxed structure and ground state", "method": {"name": "r²SCAN0", "program": "dft", "in_general": "The crystal is relaxed with density functional theory in a plane-wave PAW code, using r²SCAN0, a hybrid of r²SCAN with a quarter of exact exchange, with spin. DFT starts from a learned potential's guess (PET-MAD or PET-OMat) where that lies near the starting structure, and from the starting structure too where the guess goes far. A few collinear magnetic orders are tried wherever a moment survives, and the relaxation keeps the starting symmetry unless such an order lowers it. All this is at 0 K, for perfectly ordered crystals, without zero-point energy, spin–orbit coupling, a Hubbard U or long-range dispersion forces. Here r²SCAN relaxes each crystal first and searches its magnetic orders. r²SCAN0 then relaxes it again on a coarser k-mesh, and its energy is corrected to the usual mesh by the change that r²SCAN shows between the two. In HSE06, where we tested it, that leaves an error of about 2 meV per atom in an insulator, and up to 20 in a metal. Where both functionals give a crystal no moments and a gap of over 0.15 eV, and r²SCAN shows that the coarser mesh displaces its structure, that is corrected in the same way.", "caveats": ["Spin–orbit coupling, which is left out, may narrow this gap. In our tests on 257 tellurides, pooled over methods from PBE and r²SCAN to hybrids and G₀W₀, it took 0.2 eV off the gap in the median, and up to 0.6."]}, "structure": {"cell": {"a": 6.494}, "sites": [["Li", "8c", 0.25, 0.25, 0.25], ["Te", "4a", 0, 0, 0]], "relaxed_in": "r²SCAN0", "starting_structure": "a measured one from the Crystallography Open Database", "before_relaxation": {"space_group": "Fm-3m", "cell": {"a": 6.504}, "sites": [["Li", "8c", 0.25, 0.25, 0.25], ["Te", "4a", 0, 0, 0]]}}, "values": {"volume_Å3_per_atom": 22.83, "density_g_per_cm3": 3.43, "formation_energy_eV_per_atom": -1.28, "band_gap_eV": 4.1, "least_direct_gap_eV": 5.05, "magnetic_order": "none"}, "measured": ["Measured at an unlisted temperature: a = 6.504 Å (Zintl et al., Zeitschrift für Elektrochemie und angewandte physikalische Chemie 40, 588, 1934; COD 1010875). Cells that old were often given in kX units, and so may be 0.2% too short. The relaxed volume is 0.5% smaller."], "notes_on_the_results": {"notes": ["Relaxed Li₂Te: space group Fm-3m, 3 atoms in the primitive cell, 22.83 Å³ per atom, 3.43 g/cm³", "Neighbours: Li has 4 Te at 2.81 Å [LiTe₄ tetrahedron]. Te has 8 Li at 2.81 Å [TeLi₈ cube]. The shortest Li–Li distance is 3.25 Å.", "Formation energy: −1.280 eV per atom, from bcc Li (space group Im-3m) and trigonal Te (space group P3_121).", "Magnetism: no moments.", "r²SCAN had relaxed the crystal to 23.01 Å³ per atom.", "Band gap (r²SCAN0): 4.10 eV, indirect, from Γ to X. The least direct gap is 5.05 eV, at Γ. Spin–orbit coupling, which is left out, may narrow this gap. In our tests on 257 tellurides, pooled over methods from PBE and r²SCAN to hybrids and G₀W₀, it took 0.2 eV off the gap in the median, and up to 0.6. On this structure r²SCAN's gap is 2.93 eV, and its least direct gap is 3.86 eV."]}, "run_times": {"this_calculation": ["r²SCAN single point, 4 runs (3 atoms): from 2 s (8×8×8 k-mesh) to 4 s (4×4×4 k-mesh) on 4 vCPUs, summing to 13 s.", "r²SCAN relaxation (3 atoms, 5×5×5 k-mesh, 4 steps): 5 s on 4 vCPUs (Intel Xeon Platinum 8488C).", "r²SCAN0 relaxation (3 atoms, 4×4×4 k-mesh, 4 steps): 15 s on 16 vCPUs (Intel Xeon).", "r²SCAN single point with band energies, 3 runs (3 atoms, 5×5×5 k-mesh): from 4 s (bands at 47 k-points) to 4 s (bands at 6 k-points) on 4 vCPUs (AMD EPYC), summing to 12 s.", "r²SCAN0 single point with band energies (3 atoms, 5×5×5 k-mesh, bands at 1 k-point): 8 s on 16 vCPUs (Intel Xeon).", "Together these used 8.1 vCPU-minutes."]}}